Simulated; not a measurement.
{"formula": "ScNi2Ir", "space_group": "P4/mmm", "property": "Mössbauer parameters", "of": {"nucleus": "193Ir"}, "method": {"name": "r²SCAN", "program": "dft", "known_error": "These runs use the DFT code's usual PAW data, as the ground state did."}, "notes": ["The hyperfine field rests on the calculated magnetic order, leaves out its orbital and dipolar parts, which can be as large, and isn't given as a value. It has hardly been tested at this nucleus, and may be several times off.", "Spin–orbit coupling is left out, which can move the gradients at and beside Ir. In our tests it moved some heavy elements' by next to nothing, and Bi's in Bi₂Se₃ by over half.", "The gradients are those of the magnetic state, whose order, uneven filling of the orbitals or slight distortion can give a site a gradient or an asymmetry that the structure's symmetry forbids.", "The remaining notes are on the crystal's structure and ground state.", "r²SCAN can give a metal moments that are too large, or that the real one lacks, and can choose the wrong order."], "values": {"sites": {"Ir": {"isomer_shift_mm_per_s": 1.14, "quadrupole_splitting_mm_per_s": -1.91, "Vzz_1e21_V_per_m2": -12.4, "asymmetry": 0, "Vzz_axis": "along c", "contact_hyperfine_field_T": null}}}, "structure": {"cell": {"a": 3.765, "c": 3.783}, "sites": [["Sc", "1a", 0, 0, 0], ["Ni", "2e", 0, 0.5, 0.5], ["Ir", "1c", 0.5, 0.5, 0]], "relaxed_in": "r²SCAN", "starting_structure": "a calculated one from the Alexandria database"}, "ground_state": {"method": "r²SCAN", "program": "dft", "energy_above_hull_meV_per_atom": 84, "magnetic_order": "ferromagnetic"}, "notes_on_the_results": {"notes": ["The parameters are for atoms at rest. Velocities are for the γ ray of 73 keV. The splitting has the sign of eQVzz, for the ground level's tabulated quadrupole moment Q of +751 mb (Stone, IAEA, INDC(NDS)-0833, 2021).", "At Ir the calculation gives a contact hyperfine field of −21.8 T, counted as positive along the crystal's net spin moment.", "By Löwdin's projections in the DFT code, Ir's d orbitals hold 8.17 electrons, and dxy + dx²−y² − (dxz + dyz)/2 − dz² is +0.09, with z along the axis of Vzz. These counts move charge from anions to cations, so they compare only between sites with like neighbours, and to about 0.03 electron. A positive imbalance makes Vzz more positive, but uneven p orbitals, which aren't counted, often outweigh it.", "The isomer shift is against Ir metal, from the density at the nucleus by a straight line that is fitted to the measured shifts of 7 sites. So few sites make the known error itself unsure, and five of them are complex ions, which we calculated in salts of our own choice."]}, "run_times": {"this_property": ["r²SCAN single point with electric field gradients (4 atoms, 18,000 k-points, spin-polarised): 58 s on 16 vCPUs (Intel Xeon).", "r²SCAN single point with electric field gradients on a coarser k-mesh as a check (4 atoms, 7,168 k-points, spin-polarised): 1.7 min on 4 vCPUs (Intel Xeon).", "r²SCAN single point (4 atoms, 3,920 k-points, spin-polarised): 94 s on 4 vCPUs (AMD EPYC).", "Together these used 29 vCPU-minutes."]}}